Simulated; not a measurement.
{"formula": "ZnSb2O4", "space_group": "P4_2/mbc", "property": "point defect", "of": {"defect": "O vacancy", "site": ["O", "8h", 0.138, 0.4043, 0]}, "method": {"name": "DD-RSH-CAM supercell at one k-point, with the atoms held where r²SCAN left them after a search in PBEsol, and corrected for its size", "program": "VASP 6.6.1, with our DFT code for the band gap and the permittivities, and pydefect 0.10.1 for the correction", "known_error": "Seven anion vacancies' levels were 0.2 eV from measured ones on average."}, "notes": ["VASP then ran DD-RSH-CAM on three of the defect's structures and on the perfect cell, with the atoms held. Those are the states that were stable in r²SCAN or might become so, and the hybrid hasn't tested any other charge. The valence-band top is the perfect cell's highest level, moved by r²SCAN's step from its k-point to the true top, and the gap of 4.4 eV is DD-RSH-CAM's by our DFT code. These values leave out spin–orbit coupling, which hardly changes the ground state's gap. DD-RSH-CAM's share of exact exchange falls from 100% at short range to 22% at long range, which is the inverse of the crystal's electronic permittivity, and is half way between at 0.4 Å.", "In our tests on nine oxides of Zn, Cd or main-group metals, DD-RSH-CAM's gap was always wider than the measured one, by 0.7 eV on average. So this gap may be too wide, and levels may lie nearer one edge or both than is given.", "The remaining notes are on the crystal's structure and ground state.", "The gap in r²SCAN is typically 20 to 30% too narrow, by our tests."], "caution": "Some of these results are doubtful; see the notes after them.", "values": {"host_band_gap_eV": 4.35, "stable_charges": [2, 0], "further_charges_may_be_stable": true, "transition_levels": [{"charges": "+2/0", "above_valence_band_eV": 2.73, "below_conduction_band_eV": 1.63}]}, "structure": {"cell": {"a": 8.559, "c": 5.949}, "sites": [["Zn", "4d", 0, 0.5, 0.25], ["Sb", "8h", 0.1633, 0.1782, 0], ["O", "8g", 0.1806, 0.6806, 0.25], ["O", "8h", 0.138, 0.4043, 0]], "relaxed_in": "r²SCAN", "starting_structure": "a measured one from the Crystallography Open Database"}, "ground_state": {"method": "r²SCAN", "program": "our DFT code", "energy_above_hull_meV_per_atom": 0, "magnetic_order": "none"}, "notes_on_the_results": {"notes": ["Charges from +2 to 0 were calculated, in a supercell of 56 atoms whose images lie 10.4 Å apart. There, at one mean-value k-point, away from Γ, VASP relaxed eight defect structures with PBEsol, and then, with r²SCAN, the best at each charge that the defect held. A relaxation stops, often at its first step in the second functional, once it is predicted to gain under 4 meV more in the first or 8 meV in the second, and that gain is counted. One that runs out of steps may have up to 50 meV left. The size correction (after Kumagai and Oba) uses a static permittivity of 10.3 to 11.8 by axis. Of two sites it is on the one that is lowest at a charge of +2, by 1.82 eV in PBEsol. Its other charges were started only there, and on another site its levels may differ.", "As the Fermi level rises through the gap, the defect's charge goes from +2 to 0. (+2/0) lies 2.73 eV above the valence-band top and 1.63 eV below the conduction-band bottom. It takes more than one electron at once (negative U), and there the charge +1 lies 0.19 eV higher. No negative state was found to be stable in the gap.", "Counting from the valence-band top, the study from r²SCAN's energies, in HSE06's gap of 3.6 eV, has (+2/0) at 2.15 eV. That puts (+2/0) 1.48 eV below HSE06's conduction-band bottom.", "At a charge of +2, its nearest Sb (at first 1.95 Å away) moves about 0.8 Å outwards, and its 2 nearest Zn (at first 2.07 Å away) move about 0.2 Å outwards. At a charge of 0, its nearest Sb (at first 1.95 Å away) moves about 0.3 Å inwards, and its 2 nearest Zn (at first 2.07 Å away) move by under 0.05 Å on average.", "At a charge of 0, DD-RSH-CAM leaves a force of 1.5 eV/Å, net of any in the perfect cell, on an atom, so that state might gain up to some tenths of an eV by relaxing.", "No run was made at a negative charge, since the search stops where PBEsol shows no level of the defect's own for more electrons, so such a state isn't ruled out.", "The remaining notes are on the crystal's structure and ground state.", "Learned potentials relaxed some other structures of this formula and put them higher, and DFT didn't calculate them, so one may still be lower."]}, "run_times": {"this_property": ["Our DFT code, r²SCAN DFPT permittivity and Born charges with their ground state (28 atoms, 24 k-points, further k-points of its own for the field's response): 31 s on 16 vCPUs (AMD EPYC).", "Our DFT code, RPA@r²SCAN dielectric matrix at one q-point with its ground state (28 atoms, 2 k-points, 1,818 empty bands, 150 eV screening cutoff): 53 s on 16 vCPUs (AMD EPYC).", "Our DFT code, DD-RSH-CAM single point (28 atoms, 16 k-points): 64 s on 16 vCPUs (AMD EPYC).", "Our DFT code, DD-RSH-CAM's screened stand-in single point with band energies (28 atoms, 16 k-points, bands at 2 k-points): 2.0 min on 16 vCPUs (AMD EPYC).", "Our DFT code, r²SCAN single point (28 atoms, 24 k-points): 15 s on 4 vCPUs (AMD EPYC).", "Our DFT code, HSE06 single point with band energies (28 atoms, 16 k-points, bands at 2 k-points): 1.8 min on 16 vCPUs (AMD EPYC).", "Our DFT code, r²SCAN single point with band energies (28 atoms, 54 k-points, bands at 4 k-points): 21 s on 4 vCPUs (AMD EPYC).", "Our DFT code, r²SCAN DFPT Γ-point phonons, permittivity and Born charges with their ground state (28 atoms, 24 k-points, further k-points of its own for the field's response): 74 s on 16 vCPUs (AMD EPYC).", "pydefect, finite-size charge corrections, 9 runs: 2 s each on 4 vCPUs (AMD EPYC), summing to 18 s.", "Its runs, timed or not, include those on the perfect crystal, and the semilocal search for the defect's structures."]}}